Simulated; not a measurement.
{"material": "amorphous Si₂₃Ge₂₂S₅₅", "family": "infrared chalcogenide glasses", "design": {"base": "S", "second": "Si", "second_percent": 23, "third": "Ge", "third_percent": 22, "fourth": null, "fourth_percent": 0}, "nominal_atomic_percent": {"Ge": 22.0, "S": 55.0, "Si": 23.0}, "method": "One cell of this glass, which learned potentials quenched from the melt and DFT then relaxed. One cell's values scatter about the glass's. The melts were cooled under a load, which was chosen to bring six trial glasses near their measured densities. So fast a quench leaves more disorder than a real glass has, and the composition may really crystallise or unmix. VASP then calculated the cells in r²SCAN+rVV10 at one k-point, without spin. A cell counts as relaxed if no force is over 0.15 eV/Å. A learned potential proposes how the ions follow a strain or a field, and directions in which it slides are pinned. That can leave one cell's modulus a fifth too high. The moduli are Voigt's averages, an upper bound. Neighbours are counted within 0.4 Å of the sum of their covalent radii but not across four-membered rings, and their means are over the atoms. The mean bond length averages each kind of bond's median. The formation energy is from the elements' crystals and molecules, whose runs had their own cutoff and k-meshes, with no correction. The electrons' responses are plain r²SCAN's. The spectrum is of independent electrons on a finer mesh, with the empty bands raised by HSE06's shift. Tauc's line is fitted where α is 100,000 to 400,000 per cm. The index is at 1550 nm, from that spectrum alone. The index leaves out the defects' absorption, below the Tauc gap or under 0.25 eV in r²SCAN. A nearly gapless cell's index can be a fifth from the others'.", "check_against_measurements": {"summary": "Against measurements on chalcogenide films and glasses, this method's mean error, and its root-mean-square error in a change, were: density 3% low and 4% (32 cases, and 1 with no value); Young's modulus 14% low and 20% (32 cases); index 7% high and 11% (18 cases); dielectric constant κ 4% high and 24% (8 cases, and 2 with no value); Tauc gap 22% low and 29% (27 cases). Over amorphous materials of all sorts, they were 1% high and 2% for 50 bond lengths, and 1% high and 13% for 53 coordination numbers. Between like materials the Tauc gap did no better than predicting no change. There were too few cases to judge dielectric constant κ. No formation energy or thermal conductivity was compared.", "properties": {"density": {"bar": "met", "least_change_taken_as_resolved": "10%"}, "Young's modulus": {"bar": "missed, with an error in a change of 20%, against a bar of 13% and 44% for predicting no change", "least_change_taken_as_resolved": "22%"}, "refractive index": {"bar": "missed, with an error in a change of 11%, against a bar of 3.5% and 22% for predicting no change", "least_change_taken_as_resolved": "13%"}, "mean bond length": {"bar": "missed, with an error in a change of 2.7% among films, against a bar of 2% and 22% for predicting no change", "least_change_taken_as_resolved": "4%"}, "mean coordination number": {"bar": "missed, with an error in a change of 13% (15% among films), against a bar of 10% and 69% for predicting no change", "least_change_taken_as_resolved": "17%"}}, "failed": {"Tauc gap, between like materials": "an error in a change of 29%, against a bar of 9% and 24% for predicting no change"}}, "atoms_in_the_cell": {"Ge": 22, "S": 55, "Si": 23}, "density_g_per_cm3": 2.656, "youngs_modulus_gpa": 27.608, "mean_coordination": 2.84, "mean_bond_length_angstrom": 2.248, "formation_energy_ev_per_atom": -0.415, "refractive_index": 2.504, "tauc_gap_ev": 1.191, "bulk_modulus_gpa": 18.484, "shear_modulus_gpa": 11.034, "hse06_gap_between_levels_at_gamma_ev": 0.861, "failures": ["It gave no response to a field. Its ε∞ was very uneven or far too large, as a level in the gap can make it, and is left out."], "structure_from_the_learned_potential": {"cubic_cell_side_angstrom": 13.62, "positions_angstrom": {"Ge": [[8.512, 7.399, 10.214], [8.967, 5.629, 6.961], [8.621, 4.629, 12.994], [9.664, 0.72, 8.086], [2.754, 0.497, 12.259], [9.843, 4.047, 10.975], [9.815, 7.794, 1.226], [9.443, 9.732, 6.897], [10.43, 6.904, 8.546], [11.487, 5.792, 10.474], [7.21, 2.03, 8.452], [7.794, 13.109, 9.119], [8.235, 7.14, 12.895], [9.695, 3.597, 1.473], [8.255, 8.59, 3.158], [11.708, 8.719, 7.342], [8.437, 7.858, 5.599], [8.242, 4.204, 9.001], [9.711, 12.96, 2.346], [10.653, 1.89, 10.179], [8.972, 1.663, 2.813], [8.288, 11.119, 3.584]], "S": [[11.822, 3.152, 0.852], [7.452, 13.044, 11.347], [0.127, 9.701, 12.548], [4.459, 4.733, 1.377], [12.219, 1.079, 11.624], [11.232, 9.811, 10.484], [8.12, 9.676, 8.98], [6.721, 10.52, 0.191], [2.845, 11.913, 7.98], [3.731, 1.613, 3.192], [6.176, 9.294, 6.069], [11.89, 3.055, 8.538], [3.692, 4.997, 11.352], [6.082, 11.694, 3.387], [1.447, 2.315, 10.047], [12.596, 0.45, 4.385], [12.051, 4.352, 5.118], [5.931, 7.111, 12.843], [13.189, 11.216, 6.529], [0.492, 6.858, 5.912], [6.022, 8.202, 2.783], [0.105, 5.492, 10.457], [13.117, 11.081, 3.19], [3.63, 10.389, 1.288], [4.569, 8.947, 8.825], [9.643, 0.202, 0.191], [13.089, 13.534, 0.855], [1.462, 6.085, 0.112], [9.298, 2.343, 5.119], [6.869, 1.946, 2.014], [3.651, 1.504, 7.057], [2.248, 12.72, 4.665], [0.926, 9.293, 9.112], [1.475, 4.074, 3.203], [11.403, 6.921, 12.49], [6.408, 0.547, 5.157], [9.075, 11.645, 5.666], [9.304, 5.21, 3.093], [4.887, 13.498, 0.023], [10.555, 9.878, 0.385], [0.484, 0.736, 7.209], [6.663, 3.624, 12.402], [3.914, 6.459, 6.204], [12.831, 6.601, 2.482], [6.639, 5.905, 9.654], [2.581, 7.451, 2.983], [6.064, 3.776, 5.001], [1.303, 4.149, 7.417], [13.58, 12.284, 9.898], [4.317, 1.161, 10.655], [2.739, 9.443, 5.718], [5.972, 12.201, 8.1], [4.262, 11.323, 11.372], [11.042, 7.854, 5.093], [2.249, 2.719, 0.102]], "Si": [[2.34, 13.486, 6.643], [9.911, 4.464, 5.008], [5.755, 2.032, 3.781], [0.145, 12.328, 4.79], [2.348, 7.45, 5.082], [1.228, 5.975, 2.242], [4.8, 11.323, 13.429], [4.316, 8.468, 6.747], [11.564, 1.172, 0.016], [11.684, 9.042, 12.45], [3.062, 4.724, 13.361], [5.65, 10.117, 2.04], [12.508, 6.38, 4.582], [13.321, 10.284, 10.558], [6.232, 10.087, 8.087], [1.855, 2.198, 7.95], [0.857, 11.25, 8.255], [3.079, 3.262, 2.061], [5.377, 13.209, 11.516], [0.132, 3.817, 9.203], [12.121, 12.904, 2.648], [7.223, 2.297, 6.094], [5.794, 5.394, 11.658]]}}, "structure_relaxed_by_dft": {"cubic_cell_side_angstrom": 13.581, "positions_angstrom": {"Ge": [[8.008, 7.687, 10.343], [9.036, 5.705, 7.03], [8.639, 4.577, 12.982], [9.686, 0.737, 8.069], [2.739, 0.474, 12.275], [9.833, 4.083, 10.913], [9.813, 7.618, 1.267], [9.465, 9.783, 6.702], [10.092, 7.229, 8.732], [11.351, 5.958, 10.444], [7.203, 2.056, 8.454], [7.715, 13.164, 9.027], [8.232, 7.034, 12.874], [9.705, 3.533, 1.496], [8.203, 8.479, 3.092], [11.656, 8.653, 7.303], [8.361, 7.858, 5.564], [8.185, 4.229, 8.968], [9.714, 12.877, 2.287], [10.663, 1.941, 10.118], [9.007, 1.606, 2.848], [8.288, 11.04, 3.431]], "S": [[11.874, 3.081, 0.961], [7.418, 13.006, 11.273], [0.14, 9.707, 12.564], [4.476, 4.618, 1.388], [12.238, 1.169, 11.577], [11.146, 9.763, 10.593], [8.274, 10.132, 8.657], [6.671, 10.402, 0.11], [2.783, 11.86, 8.003], [3.755, 1.53, 3.204], [6.209, 9.378, 5.923], [11.848, 3.107, 8.445], [3.701, 4.846, 11.36], [6.091, 11.672, 3.255], [1.403, 2.413, 10.009], [12.562, 0.391, 4.318], [12.01, 4.303, 5.125], [5.895, 6.951, 12.933], [13.096, 11.184, 6.523], [0.515, 6.867, 5.894], [5.942, 8.158, 2.776], [0.03, 5.631, 10.288], [13.108, 10.974, 3.161], [3.59, 10.348, 1.241], [4.754, 8.983, 8.734], [9.62, 0.272, 0.166], [13.054, 13.395, 0.774], [1.495, 6.034, 0.122], [9.282, 2.303, 5.167], [6.901, 1.923, 2.027], [3.611, 1.48, 7.073], [2.235, 12.65, 4.687], [0.876, 9.241, 9.128], [1.51, 4.026, 3.253], [11.537, 6.861, 12.566], [6.416, 0.495, 5.157], [9.143, 11.665, 5.443], [9.205, 5.129, 3.133], [4.882, 13.432, 0.021], [10.541, 9.784, 0.525], [0.436, 0.744, 7.197], [6.707, 3.498, 12.41], [3.986, 6.472, 6.198], [12.811, 6.525, 2.483], [6.54, 5.764, 9.696], [2.599, 7.386, 2.973], [6.05, 3.721, 5.007], [1.306, 4.159, 7.331], [13.452, 12.231, 9.869], [4.278, 1.209, 10.662], [2.767, 9.419, 5.692], [5.836, 12.324, 8.038], [4.222, 11.326, 11.29], [11.02, 7.768, 5.071], [2.181, 2.657, 0.165]], "Si": [[2.286, 13.435, 6.664], [9.871, 4.444, 5.045], [5.774, 1.981, 3.781], [0.144, 12.235, 4.769], [2.392, 7.423, 5.074], [1.249, 5.902, 2.248], [4.77, 11.255, 13.335], [4.394, 8.491, 6.694], [11.573, 1.172, 0.006], [11.674, 8.997, 12.533], [3.061, 4.632, 13.356], [5.613, 10.055, 1.972], [12.495, 6.322, 4.58], [13.235, 10.24, 10.579], [6.309, 10.251, 7.912], [1.807, 2.213, 7.922], [0.803, 11.187, 8.257], [3.083, 3.18, 2.094], [5.353, 13.206, 11.467], [0.112, 3.912, 9.114], [12.122, 12.788, 2.587], [7.197, 2.256, 6.103], [5.795, 5.263, 11.706]]}}, "run_times": ["melt and quench on a learned NEP in LAMMPS, and an anneal on PET-MAD-S 1.6, 6 runs (100 atoms): 1,039 to 1,468 s each on 4 vCPUs (AMD EPYC).", "r²SCAN+rVV10 relaxation in VASP, 6 runs (100 atoms): 209 to 1,482 s each on 16 vCPUs (AMD EPYC, Intel Xeon).", "r²SCAN response to a field in VASP, 4 runs (100 atoms): 1,541 to 2,451 s each on 16 vCPUs (AMD EPYC, Intel Xeon).", "r²SCAN+rVV10 elastic constants in VASP, 6 runs (100 atoms): 635 to 1,694 s each on 16 vCPUs (AMD EPYC, Intel Xeon).", "HSE06 levels in VASP, 4 runs (100 atoms): 88 to 168 s each on 16 vCPUs (AMD EPYC, Intel Xeon).", "r²SCAN optical spectrum in VASP, 4 runs (100 atoms): 525 to 818 s each on 16 vCPUs (AMD EPYC).", "r²SCAN+rVV10 force constants in VASP, with no result: 526 s on 16 vCPUs (AMD EPYC).", "r²SCAN+rVV10 force constants in VASP, 2 runs (100 atoms): 424 to 978 s each on 16 vCPUs (AMD EPYC, Intel Xeon)."]}